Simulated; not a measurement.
{"formula": "Na3CrNp2N6", "space_group": "C2/m", "property": "magnetic ground state among collinear orders", "method": {"name": "r²SCAN", "program": "dft", "known_error": "On compounds of Ce, Yb and the actinides in our tests, it told rightly whether a magnet has a net moment or is an antiferromagnet in 29 of 41, and gave moments to 30 of 43 that have no magnetic order."}, "notes": ["The moments are spins alone, and a site's is that within a sphere whose radius is about 0.4 of its atom's shortest bond.", "A label such as N1 counts that element's sites, in the structure's order.", "The values with spin–orbit coupling rest on a further run, with no atom moved and the spins started along c. All the others leave it out. A small change in an actinide's spin doesn't show that the coupling matters little.", "A partly filled 5f shell has several states in r²SCAN, and a calculation can end in one that is up to 0.1 eV per atom above the lowest, with another gap and another ranking of the magnetic orders.", "The moments on neptunium are the spins alone, without the orbital moment, which opposes the spin and is usually as large or larger. The real moments on neptunium, and their order, may be quite different, or they may vanish.", "r²SCAN puts the filled 5f levels of neptunium too high and the empty ones too low, so the real gap may be much wider than r²SCAN's."], "caution": "Some of these results are doubtful; see the notes after them.", "values": {"magnetic_order": "ferromagnetic", "kind_of_order_is_decided_in_this_method": false, "net_moment_μB_per_formula_unit": 5.0, "magnetisation_T": 0.37, "site_moments_μB": {"Cr": 2.42, "Np": 1.28, "N1": -0.14, "N2": -0.14}, "with_spin_orbit": {"sizes_of_spin_moments_μB": {"Cr": 2.43, "Np": 1.17}, "net_spin_moment_μB_per_formula_unit": 4.87}, "without_it_on_the_same_k_points": {"sizes_of_spin_moments_μB": {"Cr": 2.42, "Np": 1.28}, "net_spin_moment_μB_per_formula_unit": 5.0}, "list_of_orders": [{"order": "spins opposed in none of the Cr–Np pairs at 3.29 Å, none of the Cr–Cr pairs at 5.68 Å and all at 5.89 Å", "energy_meV_per_magnetic_atom": -0.2}, {"order": "parallel spins", "energy_meV_per_magnetic_atom": 0}, {"order": "spins opposed in 1/3 of the Cr–Np pairs at 3.29 Å, none of the Cr–Cr pairs at 5.68 Å and all at 5.89 Å", "energy_meV_per_magnetic_atom": 16.3}, {"order": "spins opposed in all of the Cr–Np pairs at 3.29 Å, none of the Cr–Cr pairs at 5.68 Å and all at 5.89 Å (0.9 μB on Np)", "energy_meV_per_magnetic_atom": 69}, {"order": "Cr opposed to Np (spins opposed in all of the Cr–Np pairs at 3.29 Å, none of the Cr–Cr pairs at 5.68 Å and none at 5.89 Å) (0.9 μB on Np)", "energy_meV_per_magnetic_atom": 69}]}, "structure": {"cell": {"a": 5.678, "b": 9.885, "c": 5.894, "beta": 108.32}, "sites": [["Na", "2a", 0, 0, 0], ["Na", "4g", 0, 0.3418, 0], ["Cr", "2d", 0, 0.5, 0.5], ["Np", "4h", 0, 0.1665, 0.5], ["N", "4i", 0.2298, 0, 0.6876], ["N", "8j", 0.2293, 0.3341, 0.6875]], "relaxed_in": "r²SCAN", "starting_structure": "a calculated one from the Alexandria database"}, "ground_state": {"method": "r²SCAN", "program": "dft", "energy_above_hull_meV_per_atom": 40}, "notes_on_the_results": {"notes": ["By their coarse meshes of k-points, the list's energies can be several meV off.", "The magnetic order is undecided, since the lowest states are too close to rank with confidence. One of them has opposed spins and no net moment, and the values are for another.", "No state is clearly lower than this one, of those found from 15 collinear starts. The list's distances and energies, per Cr or Np atom, are from rougher runs with fewer k-points, on the structure relaxed from parallel spins. With the full k-points, and relaxed only where that promised a gain, the best other state lies 0.2 meV per Cr or Np atom lower. That is so slight that parallel spins are shown by convention. The gap depends on the order: in r²SCAN and on the same k-points, another state, with opposed spins and no net moment, has a gap that is 0.09 eV wider. The list leaves out further states, from +16.8 up."]}}